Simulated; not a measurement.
{"formula": "KLaSiS4", "space_group": "P2_1", "property": "Bader charges", "method": {"name": "r²SCAN+rVV10, with Bader's analysis of the density", "program": "our DFT code", "known_error": "In our tests on over 100 crystals, our DFT code's and VASP's mean charges of an element differed by 0.01 e in the median, and by about 0.3 e at most, in perchlorates, where our DFT code's match a calculation with all the electrons."}, "notes": ["A Bader charge is not an oxidation state: in a salt it's usually smaller, and in an alloy it also counts how the atoms share the space.", "Our own script averages the atoms' charges, and gives any maximum of the density on a bond between two like atoms of a non-metal or metalloid to those atoms.", "The remaining notes are on the crystal's structure and ground state.", "The gap in r²SCAN+rVV10 is typically 20 to 30% too narrow, by our tests."], "structure": {"cell": {"a": 6.567, "b": 6.609, "c": 8.597, "beta": 107.56}, "sites": [["K", "2a", 0.2222, 0, 0.4324], ["La", "2a", 0.2679, 0.0113, 0.9477], ["Si", "2a", 0.2886, 0.4918, 0.1903], ["S", "2a", 0.0935, 0.4913, 0.3436], ["S", "2a", 0.108, 0.4686, 0.9383], ["S", "2a", 0.4869, 0.7519, 0.2264], ["S", "2a", 0.4892, 0.7495, 0.7643]], "relaxed_in": "r²SCAN+rVV10", "starting_structure": "a calculated one from the Materials Project"}, "values": {"mean_charges_e": {"K": 0.85, "La": 1.95, "Si": 2.71, "S": -1.38}, "mean_basin_volumes_Å3": {"K": 21.5, "La": 20.9, "Si": 5.4, "S": 32.5}}, "ground_state": {"method": "r²SCAN+rVV10", "program": "our DFT code", "energy_above_hull_meV_per_atom": 0, "magnetic_order": "none"}, "run_times": {"this_property": ["Our DFT code, r²SCAN+rVV10 single point with Bader charges (14 atoms, 120 k-points): 20 s on 16 vCPUs (AMD EPYC)."]}}